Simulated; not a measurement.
{"formula": "PbBiF7", "space_group": "P2_1", "property": "relaxed structure and formation energy", "method": {"name": "r²SCAN", "program": "dft", "known_error": "On oxides and halides in our tests, it missed measured formation enthalpies by 0.07 eV per atom and volumes by 1% on average. Its competing phases and elements may have used any of our builds. Put on one zero, their energies agreed within 0.13 meV per atom in nine of ten, but about one magnetic run in fifty ended in another state."}, "notes": ["The values with spin–orbit coupling rest on a further run, with no atom moved. All the others leave it out. In our tests on four compounds of Pb, formation energies lay 0.12 eV per atom below measured enthalpies on average without the coupling, and 0.03 below with it.", "The hull is built from a list of measured and predicted phases of these elements, in the same method. Most of those were relaxed by a learned potential and then loosely by DFT, which in a few left the potential's cell as it was.", "Without spin–orbit coupling, which lowers free atoms of Tl, Pb, Bi and Po, the cohesive energy is too high.", "A label such as F1 counts that element's sites, in the structure's order.", "The formation energy is relative to fcc Pb, rhombohedral Bi and F₂ molecules.", "The gap of a halide in r²SCAN is typically 25 to 35% too narrow, by our tests."], "caution": "Some of these results are doubtful; see the notes after them.", "values": {"formation_energy_eV_per_atom": -2.318, "energy_above_hull_meV_per_atom": 0, "cohesive_energy_eV_per_atom": 3.57, "band_gap_eV": 2.38, "gap_is_direct": false, "least_direct_gap_eV": 2.75, "density_g_per_cm3": 6.16, "volume_Å3_per_atom": 16.45, "magnetic_order": "none", "formation_energy_with_spin_orbit_eV_per_atom": -2.214, "band_gap_with_spin_orbit_eV": 2.31, "least_direct_gap_with_spin_orbit_eV": 2.61, "dimensions_of_bonding": 3, "is_polar": true, "nearest_neighbours_Å": {"Pb–F": 2.05, "Bi–F": 2.25}, "neighbours": {"Pb": "6 F at 2.05 to 2.10 Å [PbF₆ octahedron, angles 86 to 97°]", "Bi": "8 F at 2.25 to 2.45 Å", "F1, F2, F3, F4, F5 and F6": "1 Pb at 2.05 to 2.10 Å and 1 Bi at 2.31 to 2.45 Å (Pb–F–Bi 137 to 177°)", "F7": "2 Bi at 2.25 Å (155° apart)"}, "lowest_mixture_of_other_formulas": [{"formula": "Pb3BiF15", "space_group": "C2/c", "share_of_atoms": 0.704, "formation_energy_eV_per_atom": -2.183, "structure_is_by_analogy": true}, {"formula": "BiF3", "space_group": "Pnma", "share_of_atoms": 0.296, "formation_energy_eV_per_atom": -2.612, "structure_is_from": "the Materials Project"}], "energy_above_that_mixture_meV_per_atom": -8}, "structure": {"cell": {"a": 6.22, "b": 5.734, "c": 8.472, "beta": 101.46}, "sites": [["Pb", "2a", 0.196, 0, 0.2753], ["Bi", "2a", 0.3389, 0.9874, 0.8171], ["F", "2a", 0.01, 0.2127, 0.7351], ["F", "2a", 0.0852, 0.6985, 0.7289], ["F", "2a", 0.132, 0.9952, 0.0238], ["F", "2a", 0.2528, 0.9922, 0.5223], ["F", "2a", 0.3636, 0.3175, 0.274], ["F", "2a", 0.4836, 0.8147, 0.2852], ["F", "2a", 0.4535, 0.6761, 0.9731]], "relaxed_in": "r²SCAN", "before_relaxation": {"source": "a guess, made by putting other elements into another crystal's structure, and relaxing or resizing it with learned potentials", "space_group": "P2_1", "cell": {"a": 6.208, "b": 5.95, "c": 8.487, "beta": 102.69}, "sites": [["Pb", "2a", 0.1919, 0, 0.2744], ["Bi", "2a", 0.3407, 0.9923, 0.8149], ["F", "2a", 0.0467, 0.2481, 0.7449], ["F", "2a", 0.069, 0.7254, 0.7403], ["F", "2a", 0.1342, 0.9981, 0.0235], ["F", "2a", 0.2231, 0.9944, 0.5205], ["F", "2a", 0.3997, 0.2782, 0.2946], ["F", "2a", 0.4475, 0.7714, 0.2982], ["F", "2a", 0.4742, 0.7105, 0.985]]}}, "notes_on_the_results": {"notes": ["DFT reaches this structure both by itself and after a learned potential has taken the relaxation's first steps. No distortion of lower symmetry was looked for, except any that an order of spins or orbitals brings, so the crystal may be unstable against one.", "Through its 6 F, Pb shares corners with 6 Bi. Through its 8 F, Bi shares corners with 6 Pb and 2 Bi.", "Learned potentials relaxed some other structures of this formula and put them higher, and DFT didn't calculate them, so one may still be lower.", "No moments survive from a start with parallel spins.", "The band gap is indirect, from Γ to the zone-boundary point k = (0.5, 0, −0.5). The least direct gap lies at a point near k = (0.37, 0, −0.27). Here k is in the reciprocal axes of the conventional cell."]}, "run_times": {"relaxation_and_ground_state": ["The learned potential PET-MAD, first guess at the structure, which DFT may not use (18 atoms): 22 s on 4 vCPUs (AMD EPYC).", "r²SCAN single point, 3 runs (18 atoms): from 9 s (24 k-points) to 25 s (36 k-points, spin-polarised) on 4 vCPUs (AMD EPYC), summing to 58 s.", "r²SCAN single point (18 atoms, 150 k-points): 15 s on 16 vCPUs (AMD EPYC).", "r²SCAN relaxation, 2 runs (18 atoms): 11 s (36 k-points, 6 steps) and 11 s (24 k-points, 7 steps) on 16 vCPUs (AMD EPYC).", "r²SCAN single point with band energies, 2 runs (18 atoms, 36 k-points): 8 s (bands at 30 k-points) and 12 s (bands at 97 k-points) on 16 vCPUs (AMD EPYC).", "r²SCAN single point with band energies (18 atoms, 36 k-points, bands at 10 k-points): 16 s on 4 vCPUs (AMD EPYC).", "r²SCAN+SOC single point with band energies (18 atoms, 24 k-points, bands at 15 k-points): 27 s on 16 vCPUs (AMD EPYC).", "Together these used 29 vCPU-minutes."]}}